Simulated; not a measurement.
{"formula": "YTaO4", "space_group": "C2/c", "property": "effective masses", "method": {"name": "r²SCAN without spin–orbit coupling or phonons, as the bare bands' conductivity masses, averaged over each edge's carriers at 300 K", "program": "The DFT code and BoltzTraP2 26.3.1", "known_error": "In our tests against HSE06 with spin–orbit coupling, r²SCAN's mean masses were 8% off for the electrons of 12 semiconductors and 13% off for the holes of nine, which were mostly too light."}, "notes": ["A carrier's mass is the harmonic mean over directions.", "The distance to the next band is the least at one k-point, among the states within 0.1 eV of the edge.", "Coordinates of k are in the reciprocal axes of the conventional cell.", "The remaining notes are on the crystal's structure and ground state.", "In a wide-gap oxide of Ti, V, Nb, Ta, Mo or W, the gap in r²SCAN is typically 0 to 15% below the measured edge of absorption, by our tests."], "caution": "Some of these results are doubtful; see the notes after them.", "structure": {"cell": {"a": 6.991, "b": 10.968, "c": 5.06, "beta": 130.66}, "sites": [["Y", "4e", 0, 0.1315, 0.25], ["Ta", "4e", 0, 0.6019, 0.25], ["O", "8f", 0.1575, 0.2903, 0.6608], ["O", "8f", 0.2426, 0.4685, 0.2117]], "relaxed_in": "r²SCAN", "starting_structure": "a calculated one from the Materials Project"}, "values": {"electron_mass_mₑ": 1.5, "electron_masses_by_direction_mₑ": {"at 6° from c": 1.1, "at 6° from the normal to the bc plane": 1.8, "along b": 2.2}, "electron_density_of_states_mass_mₑ": 3.2, "effective_density_of_conduction_states_at_300_K_per_cm3": 1.4e+20, "conduction_bottom_at": "near k = (0.09, 0.02, 0.36)", "distance_to_the_next_conduction_band_eV": 0.04, "hole_mass_mₑ": 2.3, "hole_masses_by_direction_mₑ": {"at 13° from the normal to the ab plane": 1.2, "at 13° from a": 3.2, "along b": 6.4}, "hole_density_of_states_mass_mₑ": 2.8, "effective_density_of_valence_states_at_300_K_per_cm3": 1.2e+20, "valence_top_at": "Γ", "distance_to_the_next_valence_band_eV": 0.19}, "ground_state": {"method": "r²SCAN", "program": "dft", "energy_above_hull_meV_per_atom": 0, "magnetic_order": "none"}, "notes_on_the_results": {"notes": ["HSE06 puts the conduction bottom at zone-boundary point k = (0, 1, 0), so the electrons' masses may differ from these."]}, "run_times": {"this_property": ["r²SCAN single point with band energies, 5 runs (12 atoms, 75 k-points): from 5 s (bands at 110 k-points) to 10 s (bands at 285 k-points) on 16 vCPUs, summing to 35 s.", "r²SCAN single point with band energies (12 atoms, 75 k-points, bands at 1 k-point): 4 s on 4 vCPUs (AMD EPYC).", "BoltzTraP2, band interpolation and Boltzmann transport (12 atoms, 5 bands, 612 irreducible k-points): 10 s on 4 vCPUs (Intel Xeon).", "Together these used 10 vCPU-minutes."]}}